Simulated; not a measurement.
{"formula": "NaInBr4", "space_group": "P2_12_12_1", "property": "effective masses", "method": {"name": "r²SCAN+rVV10 without spin–orbit coupling or phonons, as the bare bands' conductivity masses, averaged over each edge's carriers at 300 K", "program": "The DFT code and BoltzTraP2 26.3.1", "known_error": "We have no test on bands as narrow as its holes', whose masses depend strongly on the functional, and whose real carriers often hop as small polarons, while in our tests the electrons' masses of 12 semiconductors were 8% off HSE06's."}, "notes": ["A carrier's mass is the harmonic mean over directions.", "The distance to the next band is the least at one k-point, among the states within 0.1 eV of the edge.", "Spin–orbit coupling on its heavy atoms can change the masses markedly.", "Coordinates of k are in the reciprocal axes of the conventional cell.", "The remaining notes are on the crystal's structure and ground state.", "The gap of a halide in r²SCAN+rVV10 is typically 25 to 35% too narrow, by our tests."], "values": {"electron_mass_mₑ": 0.47, "electron_masses_by_direction_mₑ": {"along b": 0.44, "along a": 0.46, "along c": 0.52}, "electron_density_of_states_mass_mₑ": 0.45, "effective_density_of_conduction_states_at_300_K_per_cm3": 7.7e+18, "conduction_bottom_at": "Γ", "distance_to_the_next_conduction_band_eV": 0.49, "hole_mass_mₑ": 5.6, "hole_masses_by_direction_mₑ": {"along a": 2.6, "along b": 13, "along c": 14}, "hole_density_of_states_mass_mₑ": 9.0, "effective_density_of_valence_states_at_300_K_per_cm3": 6.8e+20, "valence_top_at": "near k = (0, 0.39, 0.24)", "distance_to_the_next_valence_band_eV": 0.0}, "structure": {"cell": {"a": 6.72, "b": 10.336, "c": 10.827}, "sites": [["Na", "4a", 0.0565, 0.0328, 0.145], ["In", "4a", 0.0289, 0.7431, 0.7867], ["Br", "4a", 0.1478, 0.5491, 0.9069], ["Br", "4a", 0.1527, 0.7529, 0.2086], ["Br", "4a", 0.1772, 0.9458, 0.8835], ["Br", "4a", 0.1876, 0.7427, 0.576]], "relaxed_in": "r²SCAN+rVV10", "starting_structure": "a measured one from the Crystallography Open Database"}, "ground_state": {"method": "r²SCAN+rVV10", "program": "dft", "energy_above_hull_meV_per_atom": 35, "magnetic_order": "none"}, "run_times": {"this_property": ["r²SCAN+rVV10 single point with band energies, 6 runs (24 atoms, 16 k-points): from 19 s (bands at 20 k-points) to 1.8 min (bands at 320 k-points) on 16 vCPUs (AMD EPYC), summing to 6.7 min.", "r²SCAN+rVV10 single point with band energies (24 atoms, 16 k-points, bands at 1 k-point): 26 s on 4 vCPUs (AMD EPYC).", "BoltzTraP2, band interpolation and Boltzmann transport (24 atoms, 12 bands, 305 irreducible k-points): 8 s on 4 vCPUs (AMD EPYC).", "Together these used 1.8 vCPU-hours."]}}